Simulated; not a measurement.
{"formula": "Zr3AlC2", "space_group": "P6_3/mmc", "property": "plasma frequency and Fermi velocity", "method": {"name": "r²SCAN", "program": "The DFT code and BoltzTraP2 26.3.1", "known_error": "In our tests on 28 metals, its plasma frequencies missed the measured ones by 13% in the median and were mostly too high, most of all in the magnets Fe and FeSn, at 1.7 and 2.6 times the measured."}, "notes": ["BoltzTraP2 interpolated the bands from 1626 irreducible k-points. The sums over the Fermi surface are at 300 K, without spin–orbit coupling. The plasma frequency is Drude's, unscreened. All electrons are taken to have one mean free path λ, which isn't calculated. Correlations that make electrons heavier are left out."], "caution": "Some of these results are doubtful; see the notes after them.", "structure": {"cell": {"a": 3.335, "c": 19.937}, "sites": [["Zr", "2a", 0, 0, 0], ["Zr", "4f", "1/3", "2/3", 0.1304], ["Al", "2b", 0, 0, 0.25], ["C", "4f", "1/3", "2/3", 0.5709]], "relaxed_in": "r²SCAN", "starting_structure": "a calculated one from the Open Quantum Materials Database"}, "values": {"plasma_frequency_eV": 3.45, "rms_fermi_velocity_1e5_m_per_s": 5.37, "resistivity_times_mean_free_path_1e-16_ohm_m2": 22.9, "lowest_plasma_frequency_eV": 1.72, "highest_plasma_frequency_eV": 4.04, "resistivity_times_mean_free_path_along_best_axis_1e-16_ohm_m2": 16.9, "resistivity_times_mean_free_path_along_worst_axis_1e-16_ohm_m2": 78.4}, "ground_state": {"method": "r²SCAN", "program": "dft", "energy_above_hull_meV_per_atom": 18, "magnetic_order": "none"}, "notes_on_the_results": {"notes": ["The plasma frequency is 4.04 eV in the ab plane and 1.72 along c, with a root mean square of 3.45.", "The resistivity times λ is 16.9 × 10⁻¹⁶ Ω m² in the ab plane and 78.4 along c, with a harmonic mean of 22.9.", "These figures aren't quite converged: between the two densest k-meshes that were used, the lowest, the middle and the highest plasma frequency differ by 0.20, 0.01 and 0.01 eV, and their root mean square by 1%."]}, "run_times": {"this_property": ["r²SCAN single point with band energies (12 atoms, 288 k-points, bands at 48 k-points): 10 s on 4 vCPUs (AMD EPYC).", "r²SCAN single point with band energies, 8 runs (12 atoms, 288 k-points): from 6 s (bands at 225 k-points) to 35 s (bands at 1,626 k-points) on 16 vCPUs, summing to 1.7 min.", "BoltzTraP2, band interpolation and Boltzmann transport, 5 runs (12 atoms): from 4 s (5 bands, 48 irreducible k-points) to 21 s (6 bands, 1,626 irreducible k-points) on 4 vCPUs (AMD EPYC), summing to 40 s.", "Together these used 31 vCPU-minutes."]}}